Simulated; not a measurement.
{"film": "MoSi2", "face": "tetragonal MoSi₂(110)", "precursor": "MoCl5", "co_reactants": ["SiH2I2"], "about": "A calculated cycle of thermal atomic layer deposition (ALD), in growth on one face of the film itself, so it says nothing of nucleation on another material. Its values are calculated, and use a measurement only where they say so. The precursor and the process may never have been tried, and volatility wasn't calculated. * marks an adsorbed species, (g) a gas and (s) a solid. Formulas show which atoms are joined, and no multiple bonds.", "caveat": "In rev-vdW-DF2's tests of this slab with Cl, CO and an adatom, a finer k-mesh than the energies' moved an energy of adsorption by up to 0.005 eV (0.2%), a wider cell (where the site was the same) by 0.007 eV (0.3%), and more held layers by 0.04 eV (2.1%), where the percentages are of those energies' mean size. The film is taken to be this form of the crystal, though it may grow in another, or be amorphous.", "series": ["Thermal ALD on tetragonal MoSi₂(110) with SiH2I2, in which the metal's precursor changes", "Thermal ALD on tetragonal MoSi₂(110) from MoCl5, in which the co-reactant changes", "Thermal ALD from MoCl5 and SiH2I2, in which the film or its face changes"], "conditions": "MoCl5 at 10 Pa for 2 s, then SiH2I2 at 100 Pa for 10 s, each followed by 5 s in vacuum.", "method": {"slab": "The slab was cut from the crystal at rev-vdW-DF2's lattice (a = 3.215, c = 7.867 Å), and is 6.8 Å thick, with its lowest 50% of atoms held and Mo and Si outermost. In rev-vdW-DF2 its surface energy is 8% above that of the lowest face that was tried, (112), at chemical potentials midway between those of the film's equilibria with its two neighbouring solids.", "dft": "Plane-wave PAW DFT in our DFT code. Each adsorbed fragment and each step was calculated alone on a slab about 11 to 14 Å wide. Learned potentials proposed poses and paths, and rev-vdW-DF2 gave the structures and the adsorbates' harmonic vibrations. r²SCAN+rVV10, optB88-vdW and RPBE are single points on those. optB88-vdW is close kin to rev-vdW-DF2, so their agreement shows little. RPBE has no dispersion, and can leave a molecule unbound on those structures, which acts as a false barrier to its landing, so its kinetics means little for bulky precursors.", "network": "The steps were listed by rule: the loss of each ligand, the scissions of small fragments, chosen transfers of H and of ligands, and the ways to volatile products. A step outside that list may be faster. A metal complex or silane that any of our cycles doses is taken only in the pose in which it lands, even where a step makes it on the face. Some have a form that is lower by 0.2 to about 2 eV, so such a step can be far too slow.", "rates": "Harmonic transition-state theory, on the adsorbates' own modes less a saddle's lowest, with those under 50 cm⁻¹ raised to that, and ideal gases with their full entropy. There's no tunnelling, and equivalent paths count once. Diffusion and a molecule's landing in its adsorbed state are assumed to have no barrier. An atom joins or leaves a solid, with no barrier, as a bare adatom. On a flat face a lone one usually lies well above the solid, so the last ligand may leave more easily at a real step or island. A metal atom can also do so with one of the face's O, as at a kink, and in a further run with one halogen. Either can give etching, which may or may not be real. Where DFT's layers of a compound film's own elements, or of Al or Zn, gather into islands, atoms also pass straight between those and the solids, which can speed etching as well as growth, though a step's values are a lone adatom's. Other atoms first have to leave theirs.", "simulation": "Our own mean-field rate equations, with 15 sites a nm² and nothing fitted to measurements, ran from the clean face for up to 100 cycles. Residues can go on building up for thousands, so even a growth that isn't marked as still changing may later fall, or stop. By-products never return, one with a metal, Si or B but no C or H leaves no faster than its vapour pressure in that functional allows (where it isn't also a reactant, and the calculated solids and 100 Pa of O2 can make it up; RPBE's is often many powers of ten above the others', and can give false etching), and the face keeps its structure. In a cycle, residues stay on top and block the face, and a solid that their chemical potentials favour is only noted. The precursor was also run by itself, on the steps that all its cycles on this face share, and once more with its metal's carbides, nitrides, oxides and phosphides free to grow and one atomic layer of the film within reach. Any carbon of its own can also become graphite, with no barrier, in a third such run, and in no other. In those three its own O, and its N except on a nitride, are crowded as its other fragments are. No other solid has a surface of its own, so the model can miss the growth of an oxide that ends a real window. The cycles ended sooner only where they repeated exactly, or were very slow to integrate. Any others are marked as still changing if their deposit varied by over 5% plus 0.005 atoms a nm² in the last 30, unless they swing. A swing's mean can depend on the time steps. The metal and each calculated compound of the film's two elements can grow, with no barrier to nucleation or to mixing, though a bare metal atom reaches a compound only through its pure solid, and one atomic layer of the earlier film can react in each cycle, or in the whole of a reactant's run by itself. Many windows rest on that depth. Si or B that nothing takes up stays adsorbed, so its dose limits itself by assumption. Bare foreign adatoms that are under 1e-20 a site name no solid, unless the face also holds islands of them, or bare carbon chains.", "crowding": "A fragment's binding weakens as in DFT's layers of it, or of one with the same two or more atoms other than H, and steeply beyond the densest, which a small cell can make too sharp for a large ligand. Any other, and NH3, is raised by the layer's spreading pressure times its van der Waals footprint, and if it's volatile by at most its binding. Any attraction in DFT's layers is left out, unless single atoms gather into islands. A gas with a calculated vapour pressure counts as volatile above 1e-4 Pa, a sharp switch that can itself start or stop the growth. Only this cycle's own layers lend their curves, so another cycle on this face may crowd the same fragment differently. A molecule that may lie on top of the layer takes almost no room, so one that evaporates slowly can pile up past a layer. A metal complex's saddle is raised as its reactants are, and any other by the mean of its two sides. There are no hydrogen bonds between unlike species, so NH3 and H2O are hindered too much. In 5678 of our rev-vdW-DF2 calculations of a fragment or a saddle in a layer of another, made after this rule was chosen, the mean rise was 0.52 eV, and 0.80 eV by this rule, whose mean error was 0.50 eV (77% of the rises' mean size). 40% of those layers were of O, CO, Cl or F, and 75% on pure metals. A full layer can jam, since a step's products need their whole size in it, which can give a false lack of growth. Growth can be very sensitive to those sizes: making one residue 7% smaller cut one cycle's a hundredfold, and giving fragments that differ only in H their own sizes, in place of one, moved some onsets by over 200 K, in several functionals alike. The model also assumes that H crowds only H, that bare metal atoms crowd only each other, that a co-reactant's own O, N, halogen, Si, B, Al or Zn species crowd only each other (but for O beside a halide or oxide precursor), and that all the rest crowd each other. In DFT's layers those groups do crowd each other. The assumption stands in for a real layer's defects and for reactions on top of it, so the groups' amounts can add up to more than a real face holds. One further run has a single group."}, "checks_against_measurements": ["This model missed our pass mark against published processes (70% of each outcome right, and temperatures within 50 K, better than guessing their median and 75% in order). So did an earlier version, whose cases guided its changes. It ran at its own doses, on flat faces, and is fitted to no case, but wasn't built blind to any. Growth counted, self-limited or not, at any temperature that the paper tried, unless one foreign solid stayed favoured. The figures are rev-vdW-DF2's. Its new cases are too few for a pass. Of 6 processes that grew the metal, it grew it in 3, but all of those are just old cases with one more dose. In 6 that grew an oxide or a nitride, it grew no metal, but nothing else either. For 7 precursors, its temperatures of decomposition were a mean 219 K from the published ones (42% of the absolute temperature; +162 K with its sign), or 120 K (23%; +40 K) if their carbon can become graphite, against 85 K for guessing their median. Many of the published ones are only upper bounds, and one is disputed. On the old cases, which are no test of the changes, it grew the metal in 19 of the 24 that did (RPBE in 4, and rev-vdW-DF2 in 2 if every adsorbate crowds every other), and wrongly in 3 of the 11 that didn't. It was off by 78 K (16%; +58 K) in 18 lowest reported temperatures of growth, against 47 K for guessing, and by 267 K (50%; +255 K) in 8 of decomposition, or 126 K (24%; +37 K) with graphite, against 86 K. Temperatures outside 50 to 650 °C count as those ends, and without graphite 9 of the 15 precursors didn't decompose below 650 °C. Most of the processes that grew the metal burn the ligands of Ru, Rh or Ir, and none confirms the model's growth from a chloride, or of a silicide or an aluminide.", "The model also missed our pass mark on published processes for Co, Cu, Ni, Pt, W and four nitrides, with no silicide or aluminide among them. They were listed beforehand, but the model was then changed after runs on closely related cycles, and a few weren't calculated. In rev-vdW-DF2 it grew the metal in 13 of 15 that did (7 if every adsorbate crowds every other, and 4 in RPBE), though two of those were only a Cu precursor's own decomposition. The count stayed at 13 until more of nitrogen's steps were added, which made it 14, but that came after these results had been seen, so the gain is no test. It grew the metal in just 2 of 12 more that had been set aside as poorer tests. It grew a conducting nitride in 2 of 10 that did, and only from 450 °C. Of 28 that gave an oxide, another nitride or nothing, it wrongly grew the conductor in 11 (4 with that crowding), and nothing in 14. With O₂ or O₃ as the only co-reactant, all 12 processes of Co, Cu, Ni and W really gave oxides, but it gave the metal in 7. It was off by a mean 122 K (23% of the absolute temperature; +89 K with its sign) in 11 lowest reported temperatures of growth, most of all on the nitrides, against 79 K for guessing their median. In 11 temperatures of decomposition, many only bounds and none on Cu or Ni, it was off by 264 K (51%; +264 K), or 135 K (26%; +84 K) with graphite, against 66 K. Those figures count as 650 °C the 2 that didn't grow below that, and the 7 that didn't decompose (1 with graphite).", "Against the tabulated enthalpies of 26 whole reactions of 12 precursors (halides, carbonyls and RuO₄), for each molecule of precursor, the mean absolute error was 1.57 eV (47% of the mean size) in rev-vdW-DF2, 1.59 (47%) in r²SCAN+rVV10, 1.94 (57%) in optB88-vdW and 1.76 (52%) in RPBE. Every one was too far uphill in every method, so the methods' spread doesn't show this error. VASP repeated three of them in all but RPBE, and was a further 0.05 to 0.36 eV uphill (2% to 13% of the error). In rev-vdW-DF2, 93 differences between them of over 0.3 eV (5.1 on average) were 15% off, and 95% had the right sign. So rev-vdW-DF2 missed our pass mark (0.5 eV and 15%). For 3 that burn two precursors' ligands, the mean absolute error was 5.53 eV (8.9% of the mean size) in rev-vdW-DF2, 4.46 (7.1%) in r²SCAN+rVV10, 5.67 (9.1%) in optB88-vdW and 4.88 (7.8%) in RPBE. So rev-vdW-DF2 missed our pass mark (the same).", "Against 15 barriers of small molecules on Ru, Rh, Ir and NiAl, derived from measurements (three are those of functionals that match molecular beams, one of them RPBE), the mean absolute error was 0.41 eV (46% of the mean size) in rev-vdW-DF2, 0.50 (55%) in r²SCAN+rVV10, 0.35 (39%) in optB88-vdW and 0.16 (18%) in RPBE. On average rev-vdW-DF2 put the 7 from the gas 0.56 eV (77%) too low, the 5 splittings on the surface 0.29 eV (31%) too low and the 3 recombinations 0.28 eV (22%) too high. In rev-vdW-DF2, 29 differences between them of over 0.2 eV (0.87 on average) were 58% off, and 86% had the right sign. So rev-vdW-DF2 missed our pass mark (0.2 eV and 25%, with differences under 50% off and 85% right in sign). RPBE met it. Trends between faces are barely tested. No measured case had a halogen, a precursor or a large ligand, or was on Mo or a silicide.", "Against 9 binding energies of H, O and small molecules on Ru, Rh and Ir, derived from measurements, the mean absolute error was 0.33 eV (29% of the mean size) in rev-vdW-DF2, 0.49 (43%) in r²SCAN+rVV10, 0.33 (29%) in optB88-vdW and 0.29 (25%) in RPBE. In rev-vdW-DF2, all of them were too strong. RPBE's error is mostly that of NH₃ and two alkanes, which it binds too weakly or not at all. In rev-vdW-DF2, 7 differences between them of over 0.2 eV (0.61 on average) were 25% off, and 100% had the right sign. So rev-vdW-DF2 missed our pass mark (0.2 eV and 25%, with differences under 50% off and 85% right in sign). Trends between faces are barely tested. No measured case had a halogen, a precursor or a large ligand, or was on Mo or a compound."], "this_network": {"fragments": 49, "steps": {"with a saddle": 59, "with no saddle on their lowest proposed path": 5, "with an estimated top": 3, "dropped, since a fragment of theirs falls apart by itself": 2}, "layers": 8}, "how_steps_are_given": "Each functional's list is the reaction energy and the barrier (electronic, in eV), and log10 of the rate constant per second at 200, 300 and 400 °C. All are for the bare face, and count from reactants that lie apart, so crowding changes them. A rate is the constant times each reactant's coverage, and a landing's is for one site at its dose's pressure. The bonds and the prefactor are rev-vdW-DF2's, and the prefactor goes with the electronic barrier at 300 °C. The lists of fastest steps rank only scissions, chosen transfers and desorption, and not additions or most other reverse steps, which may be faster.", "cycle": {"simulation": "rev-vdW-DF2's at 375 °C", "outcome": "self-limited growth; a dose converts or removes nearly all of the main solid within reach, so the amounts may depend on that assumed depth", "its last cycle's balance for each Mo atom, to two figures, without traces but with side reactions, which an endless supply of gas can make huge": "5500 MoCl5(g) + 930 SiH2I2(g) → MoSi2(s) + 5500 MoCl4(g) + 12 SiCl4(g) + 0.12 SiCl2I2(g) + 0.84 SiClI3(g) + 8.1 SiI4(g) + 9.2 SiHI3(g) + 2.7 SiCl2(g) + 900 SiI2(g) + 2700 Cl2(g) + 930 H2(g) + 4 I2(g) + 0.35 HCl(g)", "doubt": "For its gases to leave at 375 °C, the model's crowding has to weaken their binding: MoCl4's by at least 2.5 eV, Cl2's by at least 2.5 eV and I2's by at least 1.4 eV. On a real face they may stay, or react in another way.", "route": "One closed route along that cycle's net flows, for one unit of MoSi2. Others run beside it, so its net reaction needn't be the balance.", "net": {"reaction": "MoCl5(g) + 39/4 SiH2I2(g) → MoSi2(s) + 5/4 SiCl4(g) + 13/2 SiHI3(g) + 13/2 H2(g)", "electronic energy, and free energy at 200, 300 and 400 °C with each gas at 1 bar, in eV": {"rev-vdW-DF2": [-5.17, -6.45, -6.67, -6.91], "r²SCAN+rVV10": [-5.19, -6.47, -6.69, -6.93], "optB88-vdW": [-4.53, -5.8, -6.03, -6.27], "RPBE": [-4.13, -5.41, -5.63, -5.87]}, "agreement": "The functionals agree on the sign at 300 °C, where they differ by up to 1.06 eV, or 17% of its mean size.", "by_other_methods": {"about": "Enthalpy at 298 K, partly from measurement. The gases and the solid's free atoms are in each method, in Gaussians, with rev-vdW-DF2's vibrations. The atoms condense by their elements' measured enthalpies of sublimation (CRC Handbook, 2000), and a compound forms from its elements in rev-vdW-DF2. It has no spin–orbit coupling, whose lowering of a heavy atom would put deposition further downhill. No rate or simulation uses it. Against the tabulated enthalpies of 12 reductions of gaseous halides and oxides by H₂, the mean absolute error was 0.46 eV (20% of the mean size) in ωB97M-V, 0.55 (23%) in ωB97M(2) and 0.35 (15%) in CCSD(T). So ωB97M-V missed our pass mark (0.5 eV and 15%). On the 26 reactions by which the slabs' methods were checked, the mean absolute error was 0.72 eV (21% of the mean size) in ωB97M-V, 0.85 (25%) in ωB97M(2) and 0.32 (9.4%) in CCSD(T). On the 3 that burn ligands, the mean absolute error was 1.68 eV (2.7% of the mean size) in ωB97M-V, 1.68 (2.7%) in ωB97M(2) and 0.32 (2.1%) in CCSD(T) (on the 1 that gave a value). No scored case had Rh or Ir.", "enthalpy_at_25_°C_eV": {"CCSD(T)": -6.93, "ωB97M-V": -6.76, "ωB97M(2)": -6.39}}}, "doses": [{"dose": "MoCl5", "sum": "MoCl5(g) + 5/4 Si* → Mo(s) + 5/4 SiCl4(g)", "steps": [{"step": "MoCl5(g) → MoCl5*", "rev-vdW-DF2": [-5.8, 0.0, 3.7, 3.6, 3.6], "r²SCAN+rVV10": [-6.05, 0.0, 3.7, 3.6, 3.6], "optB88-vdW": [-5.74, 0.0, 3.7, 3.6, 3.6], "RPBE": [-3.82, 0.0, 3.7, 3.6, 3.6]}, {"step": "MoCl5* → MoCl4* + Cl*", "rev-vdW-DF2": [-0.53, 0.42, 8.6, 9.3, 9.9], "r²SCAN+rVV10": [-0.57, 0.41, 8.6, 9.4, 10.0], "optB88-vdW": [0.39, 8.8, 9.6, 10.1], "RPBE": [-0.53, 0.3, 9.8, 10.4, 10.8], "bonds_at_the_saddle": "Mo–Cl 3.73 Å", "log10_prefactor": 13.0}, {"step": "MoCl4* → MoCl3* + Cl*", "rev-vdW-DF2": [0.39, 0.67, 6.2, 7.4, 8.3], "r²SCAN+rVV10": [0.32, 0.59, 7.0, 8.1, 8.9], "optB88-vdW": [0.33, 0.63, 6.6, 7.8, 8.6], "RPBE": [0.2, 0.57, 7.2, 8.3, 9.0], "bonds_at_the_saddle": "Mo–Cl 3.41 Å", "log10_prefactor": 13.3}, {"step": "MoCl3* → MoCl2* + Cl*", "note": "Its lowest proposed path only rose, with no saddle, so the barrier is a lower bound for that path.", "rev-vdW-DF2": [-0.01, 0.07, 11.7, 11.8, 11.9], "r²SCAN+rVV10": [0.03, 0.05, 11.8, 11.9, 12.0], "optB88-vdW": [-0.03, 0.06, 11.8, 11.9, 11.9], "RPBE": [-0.09, 0.07, 11.7, 11.8, 11.9], "log10_prefactor": 12.4}, {"step": "MoCl2* → MoCl* + Cl*", "rev-vdW-DF2": [0.58, 0.82, 4.2, 5.7, 6.8], "r²SCAN+rVV10": [0.88, 1.15, 0.7, 2.8, 4.3], "optB88-vdW": [0.52, 0.79, 4.5, 5.9, 7.0], "RPBE": [0.34, 0.67, 5.8, 7.0, 7.9], "bonds_at_the_saddle": "Mo–Cl 3.29 Å", "log10_prefactor": 12.9}, {"step": "MoCl* → Mo* + Cl*", "rev-vdW-DF2": [0.68, 0.84, 3.5, 5.0, 6.1], "r²SCAN+rVV10": [0.81, 0.96, 2.2, 4.0, 5.2], "optB88-vdW": [0.68, 0.85, 3.4, 4.9, 6.0], "RPBE": [0.89, 1.07, 1.0, 3.0, 4.4], "bonds_at_the_saddle": "Mo–Cl 3.49 Å", "log10_prefactor": 12.4}, {"step": "Cl* + Si* → SiCl*", "times": "5/4", "rev-vdW-DF2": [0.42, 7.7, 8.5, 9.1], "r²SCAN+rVV10": [0.35, 0.54, 6.9, 7.9, 8.6], "optB88-vdW": [0.45, 0.48, 7.5, 8.4, 9.0], "RPBE": [0.19, 0.48, 7.5, 8.4, 9.0], "bonds_at_the_saddle": "Si–Cl 2.66 Å", "log10_prefactor": 12.6}, {"step": "SiCl* + Cl* → SiCl2*", "times": "5/4", "rev-vdW-DF2": [0.3, 0.42, 7.6, 8.4, 9.0], "r²SCAN+rVV10": [0.27, 0.44, 7.5, 8.3, 8.9], "optB88-vdW": [0.32, 0.44, 7.5, 8.3, 8.8], "RPBE": [0.35, 0.5, 6.8, 7.7, 8.4], "bonds_at_the_saddle": "Cl–Si 2.73 Å", "log10_prefactor": 12.2}, {"step": "SiCl2* + Cl* → SiCl3*", "times": "5/4", "rev-vdW-DF2": [0.19, 0.24, 10.2, 10.6, 10.9], "r²SCAN+rVV10": [0.36, 0.37, 8.8, 9.5, 10.0], "optB88-vdW": [0.2, 0.2, 10.5, 10.9, 11.2], "RPBE": [0.32, 0.32, 9.3, 10.0, 10.4], "bonds_at_the_saddle": "Si–Cl 2.83 Å", "log10_prefactor": 12.7}, {"step": "SiCl3* + Cl* → SiCl4*", "times": "5/4", "rev-vdW-DF2": [0.75, 4.3, 5.7, 6.7], "r²SCAN+rVV10": [0.47, 0.72, 4.6, 5.9, 6.9], "optB88-vdW": [0.45, 0.73, 4.5, 5.9, 6.9], "RPBE": [0.51, 0.75, 4.3, 5.7, 6.7], "bonds_at_the_saddle": "Si–Cl 4.05 Å", "log10_prefactor": 12.3}, {"step": "SiCl4* → SiCl4(g)", "times": "5/4", "rev-vdW-DF2": [1.82, 1.82, -3.1, 0.2, 2.4], "r²SCAN+rVV10": [1.62, 1.62, -0.9, 1.9, 3.9], "optB88-vdW": [1.85, 1.85, -3.3, -0.1, 2.2], "RPBE": [0.37, 0.37, 12.5, 13.0, 13.1], "log10_prefactor": 16.2}, {"step": "Mo* → Mo(s)", "reaction_energy_eV": {"rev-vdW-DF2": -1.89, "r²SCAN+rVV10": -2.04, "optB88-vdW": -1.8, "RPBE": -1.8}}]}, {"dose": "SiH2I2", "sum": "Mo(s) + 39/4 SiH2I2(g) → MoSi2(s) + 13/2 SiHI3(g) + 13/2 H2(g) + 5/4 Si*", "steps": [{"step": "SiH2I2(g) → SiH2I2*", "times": "39/4", "rev-vdW-DF2": [-2.84, 0.0, 4.7, 4.6, 4.6], "r²SCAN+rVV10": [-2.76, 0.0, 4.7, 4.6, 4.6], "optB88-vdW": [-2.7, 0.0, 4.7, 4.6, 4.6], "RPBE": [-1.42, 0.0, 4.7, 4.6, 4.6]}, {"step": "SiH2I2* → SiHI2* + H*", "times": "13/2", "rev-vdW-DF2": [0.0, 7.1, 8.1, 8.8], "r²SCAN+rVV10": [0.02, 0.6, 6.5, 7.7, 8.5], "optB88-vdW": [-0.05, 0.48, 7.8, 8.7, 9.3], "RPBE": [0.02, 7.0, 8.1, 8.8], "bonds_at_the_saddle": "Si–H 3.36 Å", "log10_prefactor": 12.9}, {"step": "SiH2I2* → SiH2I* + I*", "times": "13/4", "note": "In DFT further bonds parted beyond its top.", "rev-vdW-DF2": [-0.01, 0.17, 10.6, 11.0, 11.2], "r²SCAN+rVV10": [-0.07, 0.16, 10.7, 11.0, 11.3], "optB88-vdW": [-0.14, 0.17, 10.7, 11.0, 11.3], "RPBE": [-0.19, 0.18, 10.6, 10.9, 11.1], "bonds_at_the_saddle": "Si–I 2.96 Å", "log10_prefactor": 12.5}, {"step": "SiHI2* → SiI2* + H*", "times": "13/2", "rev-vdW-DF2": [0.24, 0.86, 4.7, 6.2, 7.3], "r²SCAN+rVV10": [0.37, 0.91, 4.3, 5.9, 7.0], "optB88-vdW": [0.26, 0.92, 4.1, 5.7, 6.9], "RPBE": [0.33, 0.84, 4.9, 6.4, 7.4], "bonds_at_the_saddle": "Si–H 2.07 Å", "log10_prefactor": 13.8}, {"step": "SiH2I* → SiHI* + H*", "times": "13/4", "rev-vdW-DF2": [0.16, 0.23, 11.0, 11.4, 11.6], "r²SCAN+rVV10": [0.21, 0.24, 10.9, 11.2, 11.5], "optB88-vdW": [0.21, 0.32, 10.0, 10.6, 10.9], "RPBE": [0.29, 0.32, 10.1, 10.6, 10.9], "bonds_at_the_saddle": "Si–H 2.36 Å", "log10_prefactor": 13.4}, {"step": "SiHI* → SiI* + H*", "times": "13/4", "note": "Its top isn't a converged saddle, but is held where a learned potential's was. In DFT further bonds parted beyond its top.", "rev-vdW-DF2": [-0.14, 0.0, 13.0, 13.0, 12.9], "r²SCAN+rVV10": [-0.15, 0.04, 12.6, 12.6, 12.6], "optB88-vdW": [-0.13, 0.02, 12.8, 12.7, 12.7], "RPBE": [-0.13, 0.06, 12.3, 12.3, 12.4], "log10_prefactor": 13.0}, {"step": "SiI* → Si* + I*", "times": "13/4", "note": "Its lowest proposed path had no saddle. Any further barrier is the height of a pose on that path over the lowest one.", "rev-vdW-DF2": [-0.36, 0.03, 11.9, 12.0, 12.0], "r²SCAN+rVV10": [-0.42, 0.0, 12.3, 12.2, 12.2], "optB88-vdW": [-0.4, 0.04, 11.8, 11.9, 11.9], "RPBE": [-0.36, 0.08, 11.4, 11.5, 11.6], "log10_prefactor": 12.2}, {"step": "SiI2* + I* → SiI3*", "times": "13/2", "rev-vdW-DF2": [0.27, 0.54, 6.8, 7.8, 8.5], "r²SCAN+rVV10": [0.19, 0.6, 6.2, 7.3, 8.1], "optB88-vdW": [0.27, 0.53, 6.9, 7.9, 8.6], "RPBE": [0.07, 0.56, 6.6, 7.6, 8.4], "bonds_at_the_saddle": "Si–I 2.93 Å", "log10_prefactor": 12.6}, {"step": "SiI3* + H* → SiHI3*, with no saddle by assumption", "times": "13/2", "note": "Many starts of SiHI3* fell apart as they relaxed on the learned potential PET-MAD, so the simulation lets it split and rejoin with no saddle, beside any path that has one. DFT didn't test that.", "reaction_energy_eV": {"rev-vdW-DF2": 0.11, "r²SCAN+rVV10": 0.06, "optB88-vdW": 0.04, "RPBE": 0.22}}, {"step": "SiHI3* → SiHI3(g)", "times": "13/2", "rev-vdW-DF2": [3.08, 3.08, -14.5, -9.0, -5.1], "r²SCAN+rVV10": [2.99, 2.99, -13.6, -8.2, -4.4], "optB88-vdW": [3.07, 3.07, -14.5, -8.9, -5.1], "RPBE": [1.42, 1.42, 3.2, 5.6, 7.3], "log10_prefactor": 18.1}, {"step": "1/2 Mo(s) + Si* → 1/2 MoSi2(s)", "times": "2", "reaction_energy_eV": {"rev-vdW-DF2": -0.36, "r²SCAN+rVV10": -0.43, "optB88-vdW": -0.25, "RPBE": -0.44}}, {"step": "2 H* → H2*", "times": "13/2", "rev-vdW-DF2": [-0.14, 0.15, 11.0, 11.3, 11.5], "r²SCAN+rVV10": [-0.21, 0.1, 11.5, 11.7, 11.8], "optB88-vdW": [-0.1, 0.22, 10.3, 10.7, 11.0], "RPBE": [-0.2, 0.11, 11.4, 11.6, 11.8], "bonds_at_the_saddle": "H–H 1.38 Å", "log10_prefactor": 12.6}, {"step": "H2* → H2(g)", "times": "13/2", "rev-vdW-DF2": [0.61, 0.61, 8.6, 9.6, 10.3], "r²SCAN+rVV10": [0.69, 0.69, 7.7, 8.9, 9.7], "optB88-vdW": [9.3, 10.1, 10.7], "RPBE": [0.38, 0.38, 11.1, 11.6, 12.0], "log10_prefactor": 15.0}]}]}, "competing_reactions": {"fastest_steps_of_each_reactant_and_ligand": {"MoCl5*": [{"step": "MoCl5* → MoCl4* + Cl*", "values": "as above"}, {"step": "MoCl5* + Si* → MoCl4* + SiCl*", "rev-vdW-DF2": [-0.11, 0.74, 5.0, 6.4, 7.4], "r²SCAN+rVV10": [-0.22, 0.79, 4.6, 6.0, 7.1], "optB88-vdW": [-0.09, 0.71, 5.4, 6.7, 7.7], "RPBE": [-0.34, 0.63, 6.3, 7.4, 8.3], "bonds_at_the_saddle": "Mo–Cl 3.80 Å, Cl–Si 2.39 Å", "log10_prefactor": 13.0}, {"step": "MoCl5* + SiI3* → MoCl4* + SiClI3*", "rev-vdW-DF2": [-0.01, 1.07, 1.7, 3.6, 5.1], "r²SCAN+rVV10": [-0.04, 1.1, 1.4, 3.4, 4.9], "optB88-vdW": [-0.06, 0.96, 2.9, 4.7, 5.9], "RPBE": [0.05, 1.06, 1.8, 3.8, 5.2], "bonds_at_the_saddle": "Mo–Cl 3.44 Å, Cl–Si 2.64 Å", "log10_prefactor": 13.1}, {"step": "MoCl5* → MoCl5(g)", "rev-vdW-DF2": [5.8, 5.8, -42.3, -31.7, -24.3], "r²SCAN+rVV10": [6.05, 6.05, -44.9, -33.9, -26.1], "optB88-vdW": [5.74, 5.74, -41.6, -31.2, -23.8], "RPBE": [3.82, 3.82, -21.1, -14.3, -9.4], "log10_prefactor": 19.3}], "SiH2I2*": [{"step": "SiH2I2* → SiH2I* + I*", "values": "as above"}, {"step": "SiH2I2* → SiHI2* + H*", "values": "as above"}, {"step": "SiH2I2* → SiH2I2(g)", "rev-vdW-DF2": [2.84, 2.84, -13.0, -7.8, -4.2], "r²SCAN+rVV10": [2.76, 2.76, -12.1, -7.0, -3.6], "optB88-vdW": [2.7, 2.7, -11.5, -6.6, -3.1], "RPBE": [1.42, 1.42, 2.1, 4.7, 6.4], "log10_prefactor": 17.2}]}, "the_precursor_alone": {"about": "One dose and purge of the precursor on the clean face at 400 °C, in rev-vdW-DF2's simulation.", "gases_given_off_less_taken_up_per_nm2": {"MoCl5(g)": -14000, "MoCl4(g)": 14000, "Cl2(g)": 7000, "SiCl4(g)": 10, "Cl(g)": 0.048}, "left_on_each_nm2": {"Cl*": 6.9, "MoCl5*": 0.57}, "doubt": "For its gases to leave at 400 °C, the model's crowding has to weaken their binding: MoCl4's by at least 2.4 eV and Cl2's by at least 2.4 eV. On a real face they may stay, or react in another way.", "one_of_its_routes": "MoCl5(g) → MoCl4(g) + 1/2 Cl2(g)", "steps": [{"step": "MoCl5(g) → MoCl5*", "values": "as above"}, {"step": "MoCl5* → MoCl4* + Cl*", "values": "as above"}, {"step": "MoCl4* → MoCl4(g)", "rev-vdW-DF2": [5.08, 5.08, -34.6, -25.4, -18.9], "r²SCAN+rVV10": [5.08, 5.08, -34.7, -25.4, -19.0], "optB88-vdW": [4.99, 4.99, -33.7, -24.6, -18.3], "RPBE": [3.08, 3.08, -13.3, -7.8, -4.0], "log10_prefactor": 19.3}, {"step": "2 Cl* → Cl2(g)", "times": "1/2", "note": "No minimum was found for Cl2*, whose pieces stand for it.", "rev-vdW-DF2": [4.62, 4.62, -33.6, -25.2, -19.3], "r²SCAN+rVV10": [4.88, 4.88, -36.3, -27.4, -21.2], "optB88-vdW": [4.72, 4.72, -34.6, -26.0, -20.0], "RPBE": [3.93, 3.93, -26.2, -19.0, -14.0], "log10_prefactor": 15.5}]}, "by_thermodynamics": {"about": "Each reactant's most favourable overall reaction by itself or with the film, whatever its rate, among the calculated solids and this network's gases, by rev-vdW-DF2's free energy at 300 °C.", "MoCl5": {"reaction": "1.321 MoSi2(s) + MoCl5(g) → 0.4643 Mo5Si3(s) + 5/4 SiCl4(g)", "electronic energy, and free energy at 200, 300 and 400 °C with each gas at 1 bar, in eV": {"rev-vdW-DF2": [-2.58, -2.65, -2.66, -2.68], "r²SCAN+rVV10": [-2.73, -2.8, -2.82, -2.83], "optB88-vdW": [-2.62, -2.69, -2.71, -2.72], "RPBE": [-2.53, -2.6, -2.62, -2.63]}, "agreement": "The functionals agree on the sign at 300 °C, where they differ by up to 0.20 eV, or 7% of its mean size."}, "SiH2I2": {"reaction": "SiH2I2(g) → 1/2 Si(s) + 1/2 SiI4(g) + H2(g)", "electronic energy, and free energy at 200, 300 and 400 °C with each gas at 1 bar, in eV": {"rev-vdW-DF2": [-0.11, -0.29, -0.32, -0.35], "r²SCAN+rVV10": [-0.06, -0.24, -0.27, -0.3], "optB88-vdW": [-0.1, -0.27, -0.3, -0.34], "RPBE": [0.06, -0.11, -0.14, -0.17]}, "agreement": "The functionals agree on the sign at 300 °C, where they differ by up to 0.18 eV, or 70% of its mean size."}}, "decomposition_in_the_gas": {"method": "Single points in Gaussian bases in our DFT code, on PBE0-D3(BJ) structures, for the single steps that a search with the learned potential OrbMol-v2 found likeliest. Saddles have transition-state theory's rates, and bonds that break without one a ceiling, from rejoining at every collision. The rates are for 10 Pa of the vapour in 100 Pa of N2, and are forward ones alone, so less is lost where the products rejoin. Surfaces, chains and routes of several steps aren't counted, and can be far faster. Against 5 measured rates of silanes' and aluminium alkyls' eliminations at high pressure, the rates were off by a mean factor of 18.1 in ωB97M-V, 19.8 in PBE0-D3(BJ) and 86.0 in r²SCAN-D4. As free-energy barriers, in ωB97M-V, 8 differences between them of over 0.2 eV (0.68 on average) were 29% off, and 100% had the right sign. So ωB97M-V missed our pass mark (tenfold, with differences under 50% off and 85% right in sign). No transition metal's rate was checked, nor the slowing at low pressure. These rates aren't in the simulation.", "MoCl5": {"fastest_at_400_°C": "MoCl5 → MoCl4 + Cl", "log10 of a ceiling on the calculated channels' forward rate per second at 200, 300 and 400 °C": {"ωB97M-V": [-2.2, 0.4, 2.0], "PBE0-D3(BJ)": [-3.7, -0.8, 1.1], "r²SCAN-D4": [-5.9, -2.4, -0.1], "ωB97M(2)": [-4.0, -1.0, 0.9], "CCSD(T)": [-3.0, -0.3, 1.5]}}, "SiH2I2": {"fastest_at_400_°C": "SiH2I2 → SiHI + HI", "log10 of the calculated channels' forward rate per second at 200, 300 and 400 °C": {"ωB97M-V": [-13.2, -8.7, -5.7], "PBE0-D3(BJ)": [-14.2, -9.5, -6.2], "r²SCAN-D4": [-14.1, -9.3, -6.1], "ωB97M(2)": [-13.8, -9.3, -6.1], "CCSD(T)": [-13.5, -9.0, -5.8]}}}}, "simulated_growth": {"about": "Simulated every 25 °C. Growth is the metal's atoms a nm² in the last cycle, and counts from 0.15. It's unlimited, as in chemical vapour deposition, if it's over 30 or if a dose of the precursor by itself still deposits over a quarter as much after 200 to 1,900 s of it, on the shared steps, which lack any traps or routes that this cycle's add. That deposit may then still be changing, by tenfold or more. What one reactant deposits otherwise is named at about that share, and etching is a net loss of the metal. Such rates assume an endless supply of gas. Self-limited growth needn't be saturated, since the cycle may clear the residues that stop a reactant by itself. A window is where growth is self-limited, the metal's share of the deposit is within 9 at.% of the film's, the precursor doesn't go on depositing with its residues, and no foreign solid is named. One is named only if it's favoured at the end of every dose (in unlimited growth, of the precursor's), among the elements and the incomplete set of compounds, nearly all binary, that were calculated. The face also has to hold over one atom a nm² of each of its foreign elements, even if only in whole ligands, so a solid may be favoured within a window too. Of several, the one that gains most for each of its atoms is named, though another may be more stable. Where the cycles swing, and no solid passes that test in all of them, one that passes it in over half of them is named. All four functionals put every checked deposition from a halide, a carbonyl or RuO4 too far uphill, by about half of its enthalpy's mean size, so a lack of growth, or etching, may be false even where they agree.", "doubt": "MoCl4 leaves as fast as its vapour pressure in the model allows at 50 to 75 °C in optB88-vdW. That rate is an upper bound, and the pressure can be several powers of ten off, so any etching, onset or end of growth there is unsure. Up to 400 °C the film is etched as MoCl4 in only some functionals (375 to 400 °C in RPBE), so that may be their error. In rev-vdW-DF2 at 100 to 400 °C a dose converts or removes nearly all of the main solid in the one layer within reach, so with a deeper reach it might go on.", "rev-vdW-DF2": {"outcomes": {"50 to 75 °C": "no growth of MoSi2", "100 to 325 °C": "no growth of MoSi2; a dose converts or removes nearly all of the main solid within reach, so the amounts may depend on that assumed depth", "350 to 600 °C": "self-limited growth; a dose converts or removes nearly all of the main solid within reach, so the amounts may depend on that assumed depth", "625 °C": "no growth of MoSi2; a dose converts or removes nearly all of the main solid within reach, so the amounts may depend on that assumed depth", "650 °C": "etching; a dose converts or removes nearly all of the main solid within reach, so the amounts may depend on that assumed depth"}, "°C": [100, 150, 200, 250, 300, 350, 400], "Mo in a cycle": [0, 0.0079, 0, 0, 0, 3.5], "Si in a cycle": [0, 0.016, 0, 0, 0.0069, 1.1, 6.9], "Mo from the precursor alone": [0, 0, 0, 0, 0, 0, -0.018], "at_325_°C_where_the_cycles_give_no_growth": {"left_on_each_nm2": {"Si*": 14, "Cl*": 1.6, "MoCl4*": 0.84}, "most_limiting_step": "SiCl2* → SiCl2(g), in the dose and purge of MoCl5. Its barrier on the bare face is 2.53 eV. Made ten times faster both ways, it raises the growth a few cycles later from 0.07 to 0.27, the most of 41 tried that pile up no residue. Over the last 20 of 200 more cycles the mean growth is 0.27 with that haste, and 0.07 without."}}, "r²SCAN+rVV10": {"outcomes": {"50 °C": "no growth of MoSi2", "75 to 450 °C": "no growth of MoSi2; a dose converts or removes nearly all of the main solid within reach, so the amounts may depend on that assumed depth", "475 to 650 °C": "self-limited growth; a dose converts or removes nearly all of the main solid within reach, so the amounts may depend on that assumed depth"}, "°C": [100, 150, 200, 250, 300, 350, 400], "Mo in a cycle": [0, 0, 0, 0, 0, 0, 0.0051], "Si in a cycle": [0, 0, 0, 0, 0, 0, 0.01], "Mo from the precursor alone": [0, 0, 0, 0, 0, 0, 0], "at_400_°C_where_the_cycles_give_no_growth": {"left_on_each_nm2": {"Si*": 14, "Cl*": 1.6}, "most_limiting_step": "SiCl3* + Cl* → SiCl4*, in the dose and purge of MoCl5. Its barrier on the bare face is 0.72 eV. Made ten times faster both ways, it raises the growth a few cycles later from 0.0051 to 0.028, the most of 52 tried that pile up no residue. Over the last 20 of 200 more cycles the mean growth is 0.028 with that haste, and 0.0051 without."}}, "optB88-vdW": {"outcomes": {"50 to 75 °C": "no growth of MoSi2", "100 to 300 °C": "no growth of MoSi2; a dose converts or removes nearly all of the main solid within reach, so the amounts may depend on that assumed depth", "325 to 575 °C": "self-limited growth; a dose converts or removes nearly all of the main solid within reach, so the amounts may depend on that assumed depth", "600 to 650 °C": "etching; a dose converts or removes nearly all of the main solid within reach, so the amounts may depend on that assumed depth"}, "°C": [100, 150, 200, 250, 300, 350, 400], "Mo in a cycle": [0, 0, 0, 0, 0.023, 1.0, 5.5], "Si in a cycle": [0, 0, 0, 0, 0.046, 2.0, 11], "Mo from the precursor alone": [0, 0, 0, 0, 0, 0, -0.27], "at_300_°C_where_the_cycles_give_no_growth": {"left_on_each_nm2": {"Si*": 14, "Cl*": 2.0, "MoCl4*": 0.52}, "most_limiting_step": "SiCl2* → SiCl2(g), in the dose and purge of MoCl5. Its barrier on the bare face is 2.46 eV. Made ten times faster both ways, it raises the growth a few cycles later from 0.023 to 0.14, the most of 45 tried that pile up no residue. Over the last 20 of 200 more cycles the mean growth is 0.14 with that haste, and 0.023 without."}}, "RPBE": {"outcomes": {"50 to 75 °C": "no growth of MoSi2, with solid MoCl2 favoured", "100 °C": "no growth of MoSi2", "125 to 350 °C": "no growth of MoSi2; a dose converts or removes nearly all of the main solid within reach, so the amounts may depend on that assumed depth", "375 to 650 °C": "etching; a dose converts or removes nearly all of the main solid within reach, so the amounts may depend on that assumed depth"}, "°C": [100, 150, 200, 250, 300, 350, 400], "Mo in a cycle": [0, 0, 0, 0, -0.0086, -0.12, -0.28], "Si in a cycle": [0, 0, 0, 0, -0.017, -0.23], "Mo from the precursor alone": [0, 0, 0, 0, -0.011, "etches all within reach", "etches all within reach"], "where_the_layer_swings_from_cycle_to_cycle_so_that_the_last_ones'_mean_is_given": "125 °C", "at_350_°C_where_the_cycles_give_no_growth": {"left_on_each_nm2": {"Si*": 14}}}, "rev-vdW-DF2, if every adsorbate crowds every other": {"50 to 150 °C": "no growth of MoSi2, with solid MoCl2 favoured", "175 °C": "no growth of MoSi2", "200 °C": "no growth of MoSi2; a dose converts or removes nearly all of the main solid within reach, so the amounts may depend on that assumed depth", "225 °C": "no growth of MoSi2, with solid MoCl2 favoured", "250 to 575 °C": "self-limited growth; a dose converts or removes nearly all of the main solid within reach, so the amounts may depend on that assumed depth", "600 to 650 °C": "etching; a dose converts or removes nearly all of the main solid within reach, so the amounts may depend on that assumed depth"}, "rev-vdW-DF2, if a metal atom can join or leave the film with one halogen, as at a kink": {"50 to 75 °C": "no growth of MoSi2", "100 to 200 °C": "no growth of MoSi2; a dose converts or removes nearly all of the main solid within reach, so the amounts may depend on that assumed depth", "225 to 300 °C": "self-limited growth; a dose converts or removes nearly all of the main solid within reach, so the amounts may depend on that assumed depth", "325 to 650 °C": "etching; a dose converts or removes nearly all of the main solid within reach, so the amounts may depend on that assumed depth"}}, "one_simulated_cycle": {"about": "Cycle 100 of rev-vdW-DF2's simulation at 375 °C, on each nm². Only the largest amounts are given.", "doses": [{"dose": "MoCl5", "gases_given_off_less_taken_up": {"MoCl5(g)": -9400, "MoCl4(g)": 9400, "Cl2(g)": 4700, "SiCl4(g)": 20, "SiCl2(g)": 3.2, "Cl(g)": 0.015}, "left_after_its_purge": {"Cl*": 6.8, "MoCl5*": 0.66}, "change_in_solids": {"Mo(s)": 6.0, "MoSi2(s)": -5.0}}, {"dose": "SiH2I2", "gases_given_off_less_taken_up": {"SiH2I2(g)": -1600, "H2(g)": 1600, "SiI2(g)": 1500, "SiHI3(g)": 16, "SiI4(g)": 14, "I2(g)": 6.8, "SiClI3(g)": 1.4}, "left_after_its_purge": {"Si*": 14, "Cl*": 1.8}, "change_in_solids": {"MoSi2(s)": 6.7, "Mo(s)": -6.0}}]}, "simulated_window_up_to_400_°C": {"rev-vdW-DF2": "350 to 400 °C", "r²SCAN+rVV10": "none", "optB88-vdW": "325 to 400 °C", "RPBE": "none", "agreement": "The functionals disagree on whether there is one.", "rev-vdW-DF2, if every adsorbate crowds every other": "250 to 400 °C", "rev-vdW-DF2, if a metal atom can join or leave the film with one halogen, as at a kink": "225 to 300 °C", "caveat": "Within rev-vdW-DF2's window, a long dose of the precursor by itself favours solid MoCl2. It might go on decomposing on that solid, which the model can't show, so a real window may end far lower.", "solids_within_a_cycle": "At 375 °C rev-vdW-DF2 favours solid MoCl2 after MoCl5, by 0.45 eV an atom. The model keeps such atoms on top, for another dose to remove, so a real film may be less pure, or that solid."}}